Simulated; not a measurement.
{"formula": "Cs2BaPa2O7", "space_group": "I4/mmm", "property": "relaxed structure and formation energy", "method": {"name": "r²SCAN", "program": "dft", "known_error": "On compounds of Pa to Cm in our tests, with or without rVV10, it missed over 50 measured formation enthalpies by 0.07 to 0.08 eV per atom and 147 volumes by 2.2% on average. Its competing phases and elements may have used any of our builds. Put on one zero, their energies agreed within 0.13 meV per atom in nine of ten, but about one magnetic run in fifty ended in another state."}, "notes": ["A learned potential took the relaxation's first steps, and DFT finished it. No distortion of lower symmetry was looked for, except any that an order of spins or orbitals brings, so the crystal may be unstable against one.", "The values with spin–orbit coupling rest on a further run, with no atom moved. All the others leave it out. With Pa to Cm we haven't tested the coupling's effect on the formation energy against measurement, and it can differ much between functionals and between programs.", "The hull is built from a list of measured and predicted phases of these elements, in the same method. Most of those were relaxed by a learned potential and then loosely by DFT, which in a few left the potential's cell as it was.", "In our tests the cohesive energies of Th to Cm missed by up to 1 eV per atom.", "A label such as O1 counts that element's sites, in the structure's order.", "The formation energy is relative to bcc Cs, bcc Ba, tetragonal Pa and O₂ molecules.", "Our list of phases has no other structure of this formula, so none was compared.", "Few compounds of Pa have been made, so a missing competing phase is likelier than usual.", "Protactinium has no stable isotope, so this crystal is radioactive.", "Where empty 5f levels set the gap, that in r²SCAN can be far narrower than a hybrid functional's, and we haven't tested it against measurement.", "With spin–orbit coupling a gap in r²SCAN is usually too narrow, so it needn't be nearer the real one than the gap without."], "values": {"formation_energy_eV_per_atom": -3.302, "energy_above_hull_meV_per_atom": 0, "cohesive_energy_eV_per_atom": 6.31, "band_gap_eV": 3.4, "gap_is_direct": true, "least_direct_gap_eV": 3.4, "density_g_per_cm3": 6.88, "volume_Å3_per_atom": 19.64, "magnetic_order": "none", "formation_energy_with_spin_orbit_eV_per_atom": -3.318, "band_gap_with_spin_orbit_eV": 2.97, "least_direct_gap_with_spin_orbit_eV": 3.0, "dimensions_of_bonding": 3, "is_polar": false, "nearest_neighbours_Å": {"Pa–O": 2.01, "Ba–O": 2.97, "Cs–O": 3.1}, "neighbours": {"Cs": "9 O (1 at 3.10, 4 at 3.17 and 4 at 3.47 Å)", "Ba": "12 O (8 at 2.97 and 4 at 3.14 Å) [BaO₁₂ cuboctahedron]", "Pa": "6 O (1 at 2.01, 1 at 2.21 and 4 at 2.23 Å) [PaO₆ octahedron, uneven bonds, angles 84 to 96°]", "O1": "2 Pa at 2.21 Å (180° apart) and 4 Ba at 3.14 Å", "O2": "1 Pa at 2.01 Å and 5 Cs (1 at 3.10 and 4 at 3.17 Å)", "O3": "2 Pa at 2.23 Å (168° apart), 2 Ba at 2.97 Å and 2 Cs at 3.47 Å"}, "shortest_distances_of_other_pairs_Å": {"Ba–Pa": 3.84, "Cs–Pa": 3.97}, "lowest_mixture_of_other_formulas": [{"formula": "CsPaO3", "space_group": "Fd-3m", "share_of_atoms": 0.625, "formation_energy_eV_per_atom": -3.303, "structure_is_from": "our own calculations"}, {"formula": "CsBa2PaO5", "space_group": "Immm", "share_of_atoms": 0.375, "formation_energy_eV_per_atom": -3.155, "structure_is_from": "Alexandria"}], "energy_above_that_mixture_meV_per_atom": -54}, "structure": {"cell": {"a": 4.439, "c": 23.931}, "sites": [["Cs", "4e", 0, 0, 0.1938], ["Ba", "2a", 0, 0, 0], ["Pa", "4e", 0, 0, 0.4076], ["O", "2b", 0, 0, 0.5], ["O", "4e", 0, 0, 0.3234], ["O", "8g", 0, 0.5, 0.0823]], "relaxed_in": "r²SCAN", "before_relaxation": {"source": "a calculated one from the Alexandria database", "space_group": "I4/mmm", "cell": {"a": 4.468, "c": 24.216}, "sites": [["Cs", "4e", 0, 0, 0.1934], ["Ba", "2a", 0, 0, 0], ["Pa", "4e", 0, 0, 0.4081], ["O", "2b", 0, 0, 0.5], ["O", "4e", 0, 0, 0.3243], ["O", "8g", 0, 0.5, 0.0824]]}}, "notes_on_the_results": {"notes": ["Through its 12 O, Ba shares faces with 4 Ba and 8 Pa, and corners with 4 Ba. Through its 6 O, Pa shares faces with 4 Ba, and corners with 5 Pa (Pa–O–Pa 168 to 180°). That count leaves out Cs.", "The relaxed crystal is itself among the listed phases, one from Alexandria.", "No moments survive from a start with parallel spins.", "The band gap is direct, at the zone-boundary point k = (0, 0, 1). The conduction bands are as low at Γ, to within 0.01 eV. Here k is in the reciprocal axes of the conventional cell."]}, "run_times": {"relaxation_and_ground_state": ["The learned potential PET-MAD, first guess at the structure, which DFT may not use (12 atoms): 14 s on 4 vCPUs (Intel Xeon).", "r²SCAN single point, 3 runs (12 atoms): from 6 s (25 k-points) to 12 s (49 k-points, spin-polarised) on 4 vCPUs, summing to 29 s.", "r²SCAN relaxation (12 atoms, 49 k-points, 7 steps): 14 s on 4 vCPUs (AMD EPYC).", "r²SCAN single point with band energies, 2 runs (12 atoms, 49 k-points): 7 s (bands at 6 k-points) and 24 s (bands at 47 k-points) on 4 vCPUs.", "r²SCAN+SOC single point with band energies (12 atoms, 25 k-points, bands at 8 k-points): 18 s on 4 vCPUs (AMD EPYC).", "r²SCAN+SOC single point with band energies (12 atoms, 25 k-points, with a search for the band edges over many further k-points): 11 s on 16 vCPUs (AMD EPYC).", "Together these used 10 vCPU-minutes."]}}